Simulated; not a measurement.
{"formula": "CaTa4O11", "space_group": "P6_322", "property": "Seebeck coefficient against doping and temperature", "of": {"carriers": "holes"}, "method": {"name": "Boltzmann equation at a constant relaxation time, on r²SCAN's bands with spin–orbit coupling", "program": "The DFT code and BoltzTraP2 26.3.1", "known_error": "In our only tests with gaps over 1 eV in r²SCAN, on three oxides and TiCoSb, whose gaps reach 2.2 eV, it fell short of all 14 measured coefficients, typically by a third. Our checks add no k-points between the lines that a note describes, so a value can occasionally be off by several times what they show, above all where many bands cross near an edge, as in a supercell."}, "notes": ["Each mass is that of one parabolic band with as many holes and the same conductivity or Seebeck coefficient.", "The values without an axis are for grains of all orientations side by side.", "While one sign of carrier conducts, the coefficient depends on how the relaxation time changes with energy, and not on its length. The second set of values has scattering in proportion to the density of states, which in doped crystals missed measurements by more, nearly always falling short, and sometimes had the wrong sign.", "Doping only moves the Fermi level in the static crystal's bands, which is crude at 10²¹ per cm³. Phonon drag and polarons are left out, and whether the crystal can be so doped or so heated isn't calculated.", "The remaining notes are on the crystal's structure and ground state.", "In a wide-gap oxide of Ti, V, Nb, Ta, Mo or W, the gap in r²SCAN is typically 0 to 15% below the measured edge of absorption, by our tests.", "With spin–orbit coupling a gap in r²SCAN is usually too narrow, so it needn't be nearer the real one than the gap without."], "caution": "Some of these results are doubtful; see the notes after them.", "structure": {"cell": {"a": 6.222, "c": 12.287}, "sites": [["Ca", "2c", "1/3", "2/3", 0.25], ["Ta", "2d", "1/3", "2/3", 0.75], ["Ta", "6g", 0.6414, 0, 0], ["O", "4f", "1/3", "2/3", 0.034], ["O", "6g", 0.2457, 0, 0], ["O", "12i", 0.0545, 0.4343, 0.6557]], "relaxed_in": "r²SCAN", "starting_structure": "a measured one from the Crystallography Open Database"}, "values": {"net_doping_per_cm3": [1e+18, 1e+19, 1e+20, 1e+21], "seebeck_coefficient_microvolt_per_K": {"300 K": [562, 367, 198, 107], "600 K": [728, 530, 338, 175], "900 K": [801, 602, 406, 219]}, "seebeck_coefficient_with_scattering_by_density_of_states_microvolt_per_K": {"300 K": [464, 268, 87, 10], "600 K": [599, 401, 208, 56], "900 K": [683, 485, 289, 111]}, "seebeck_coefficient_by_axis_microvolt_per_K": {"a": {"300 K": [569, 374, 203, 105], "600 K": [726, 529, 336, 169], "900 K": [792, 594, 397, 209]}, "c": {"300 K": [509, 313, 137, 141], "600 K": [746, 549, 366, null], "900 K": [null, null, null, null]}}, "conductivity_over_relaxation_time_1e18_per_ohm_m_s": {"300 K": [0.014, 0.14, 1.2, 7.1], "600 K": [0.0075, 0.075, 0.72, 5.8], "900 K": [0.0051, 0.051, 0.5, 4.5]}, "conductivity_over_relaxation_time_by_axis_1e18_per_ohm_m_s": {"a": {"300 K": [0.019, 0.18, 1.6, 10], "600 K": [0.01, 0.1, 1.0, 8.0], "900 K": [0.0069, 0.069, 0.68, 5.9]}, "c": {"300 K": [0.0044, 0.042, 0.3, 0.96], "600 K": [0.0018, 0.018, 0.17, null], "900 K": [null, null, null, null]}}, "fermi_level_below_the_valence_band_top_eV": {"300 K": [-0.1, -0.04, 0.02, 0.12], "600 K": [-0.3, -0.18, -0.06, 0.08], "900 K": [-0.53, -0.35, -0.17, 0.02]}, "conductivity_mass_in_electron_masses": {"300 K": [2.0, 2.1, 2.4, 4.0], "600 K": [3.7, 3.8, 3.9, 4.9], "900 K": [5.5, 5.5, 5.6, 6.3]}, "seebeck_mass_in_electron_masses": {"300 K": [1.7, 1.7, 2.0, 3.9], "600 K": [3.1, 3.1, 3.2, 3.8], "900 K": [3.6, 3.6, 3.6, 3.8]}, "highest_power_factor_over_relaxation_time_1e10_W_per_m_K2_s": {"300 K": 8.0, "600 K": 18, "900 K": 21}, "doping_at_that_power_factor_per_cm3": {"300 K": 1e+21, "600 K": 1e+21, "900 K": 1e+21}, "seebeck_coefficient_at_that_power_factor_microvolt_per_K": {"300 K": 107, "600 K": 175, "900 K": 219}, "gap_of_these_bands_eV": 3.88}, "ground_state": {"method": "r²SCAN", "program": "dft", "energy_above_hull_meV_per_atom": 0, "magnetic_order": "none"}, "notes_on_the_results": {"notes": ["The bands have a gap of 3.88 eV, against a gap of 4.09 eV without spin–orbit coupling.", "The sums count the calculated bands' states within 1.2 eV of the band edges, with BoltzTraP2's limit on the Fermi function's argument (fd._FD_XMAX) set to 60. For the second set, our script finds the mean squared velocity at each energy in bins of 0.005 meV, on up to eight randomly shifted k-meshes.", "BoltzTraP2 interpolated the bands from 259 k-points that symmetry leaves distinct, and misses further points near the edges by about 2 meV. The crystal's lattice planes lie up to 12.3 Å apart, so each k-point near a band edge was put on a line of 12 across the zone, at right angles to those planes. As a check, the sums were repeated with lines of half as many, and with a Fourier series that is smoother from one line to the next, each time with other random shifts. That changes the given tables of Seebeck coefficients and conductivities by 5% or less, with a coefficient's size taken as at least 86 μV/K and at most 500. Any that it changes by over 5%, or doesn't give, is null, as is an axis's coefficient wherever its conductivity is. So is any mass or power factor that rests on one, or itself changes by over 10%, or whose best doping isn't settled.", "The highest power factor is sought among the dopings of 10¹⁷ to 10²¹ per cm³ that give the coefficient the carriers' own sign, and leave the Fermi level within 0.5 eV of the gap. At 300, 600 and 900 K it is still rising at one of those limits."]}, "run_times": {"this_property": ["r²SCAN+SOC single point with band energies, 5 runs (32 atoms, 32 k-points): from 39 s (bands at 14 k-points) to 4.8 min (bands at 86 k-points) on 16 vCPUs, summing to 12 min.", "BoltzTraP2, band interpolation and Boltzmann transport, 3 runs (32 atoms, 58 bands): from 54 s (259 irreducible k-points) to 66 s (229 irreducible k-points) on 4 vCPUs (Intel Xeon), summing to 3.1 min.", "Together these used 3.3 vCPU-hours."]}}